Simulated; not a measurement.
{"formula": "YSc2Pd4In", "space_group": "R-3m", "property": "orbital make-up of the electronic states", "method": {"name": "r²SCAN, with Löwdin's projections of the states", "program": "our DFT code", "known_error": "In our tests on 61 crystals, our DFT code and VASP agreed within 0.05 eV on a centre and 1 point on a share nine times in ten, but another choice of orbitals often changes a share by 10 to 60% of itself, and typically moves a centre by 0.1 eV, or by 0.3 for an early metal's d and 0.7 for a metal's p."}, "notes": ["Our DFT code projects the states on free atoms' orbitals, made orthogonal by Löwdin's method, and our own script averages over energy, so counts and shares are approximate.", "A shell's centre is the mean energy of the middle 80% of its filled states, over all its element's atoms, and its marks are the means around their 10% and 90% points. Its count includes its share of the bonds, so a formally empty shell has one too.", "Energies are from the Fermi level, and states are counted down to −12 eV, or −17 for Y 4d, Sc 3d, In 5s and In 5p. A shell may have gaps between its marks, so its centre is a mean and needn't be a level. Weight in a distant band can pull a mark far out, and the centre too.", "Densities of states are of both spins, and are converged to about 5%, except beside narrow peaks and in dips. Those at the Fermi level are averaged over about 0.1 eV, so beside a steep edge they take in its tail.", "The rest of the states lies in shells that aren't named, such as most elements' outer s, or in no orbital, as between the atoms. Most metals' empty p shells aren't projected on, so their neighbours' counts and shares take in part of that weight.", "The d shells of Y and Sc are wide enough to take in part of the neighbours' states, so their weight in the filled states and at the Fermi level can be too high.", "These states are calculated without spin–orbit coupling, which would split In 5p."], "values": {"filled_shells": {"Y 4d": {"electrons_per_atom": 2.1, "centre_eV": -2.71, "lower_mark_eV": -4.5, "upper_mark_eV": -0.3}, "Sc 3d": {"electrons_per_atom": 1.7, "centre_eV": -2.32, "lower_mark_eV": -4.6, "upper_mark_eV": -0.2}, "Pd 4d": {"electrons_per_atom": 9.3, "centre_eV": -3.46, "lower_mark_eV": -4.4, "upper_mark_eV": -2.3}, "In 5s": {"electrons_per_atom": 1.2, "centre_eV": -6.21, "lower_mark_eV": -7.7, "upper_mark_eV": -1.6}, "In 5p": {"electrons_per_atom": 2.5, "centre_eV": -2.89, "lower_mark_eV": -5.1, "upper_mark_eV": -0.4}}, "states_at_the_fermi_level_per_eV_per_atom": 0.52, "mean_states_per_eV_per_atom_in_ranges_from_the_fermi_level": {"−1.5 to 0 eV": 0.49, "−0.3 to 0 eV": 0.59, "0 to 0.3 eV": 0.53, "0 to 1.5 eV": 0.69}, "shares_at_the_fermi_level_percent": {"Sc 3d": 33, "Pd 4d": 19, "Y 4d": 15, "In 5p": 11, "In 5s": 2, "the rest": 21}, "states_at_the_fermi_level_per_eV_per_atom_of_its_element": {"Y 4d": 0.61, "Sc 3d": 0.68, "Pd 4d": 0.19, "In 5s": 0.087, "In 5p": 0.46}}, "structure": {"cell": {"a": 4.714, "c": 23.155}, "sites": [["Y", "3a", 0, 0, 0], ["Sc", "6c", 0, 0, 0.244], ["Pd", "6c", 0, 0, 0.1237], ["Pd", "6c", 0, 0, 0.3776], ["In", "3b", 0, 0, 0.5]], "relaxed_in": "r²SCAN", "starting_structure": "a calculated one from the Alexandria database"}, "ground_state": {"method": "r²SCAN", "program": "our DFT code", "energy_above_hull_meV_per_atom": 58, "magnetic_order": "none"}, "notes_on_the_results": {"notes": ["Within 1.5 eV of the Fermi level the density of states, per eV and atom and averaged over about 0.1 eV, is highest (1.03) at +1.25 eV. Within 1.5 eV of the Fermi level it is lowest (0.25) at the lower end of that range."]}, "run_times": {"this_property": ["Our DFT code, r²SCAN single point with density of states (8 atoms, 9×9×9 k-mesh, 16×16×16 k-mesh for the density of states): 27 s on 16 vCPUs (AMD EPYC)."]}}